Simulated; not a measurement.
{"series": "La in place of the oxide's cation, in a stack of amorphous HfO₂ between Ti₃AlC(001) electrodes, by its depth", "what_changes": "its depth", "about": "These values are gathered from the members' own records, and the series may have further members that aren't given here. A pair of members is compared in the methods that have both. The methods disagree on it if two put it in opposite orders, each by more than any stated margin, and it's otherwise too close to tell if one is within that margin. Signs are counted likewise. A percentage is null where the mean size is within the margin. Agreement between methods doesn't show that they're right.", "quantities": [{"quantity": "the formation energy at the electrode's Fermi level, with atoms from their elements, in eV", "methods_and_checks": ["Plane-wave PAW DFT, with waves that fade out about a cutoff of 510 eV and end at 561, a shifted 2×2×1 k-mesh and 0.2 eV of Gaussian smearing, extrapolated to none. The meta-GGA r²SCAN relaxed all the atoms, and so did the screened hybrid HSE06 for a defect that was put over 3.5 Å into the oxide. The other values, with the meta-GGA LAK's and the GGA PBEsol's, are single points on r²SCAN's structures. Each functional's last run had a search for lower electronic states, and a free spin unless a note says otherwise. A hybrid gives the oxide the widest gap of these, and is the least suited to the metal. Against 10 measured barriers for electrons, in stacks with stoichiometric interfaces, HSE06 was 1.34 eV off on average (42% of their size), mostly too low. That failed our check, as it did no better between like cases than predicting no change. Against 8 measured barriers for electrons, in stacks with oxidised interfaces, HSE06 was 0.80 eV off on average (25% of their size), mostly too low. That failed our check, as it did no better between like cases than predicting no change. A defect's shift of the barrier had the measured sign in 9 of 9 cases in HSE06, as a median over sites, though 7 of those medians were under 0.1 eV. No formation energy or size of a shift was checked. The members also differ in their sites' own bonding. The cell is neutral, so any charge on the defect comes from the electrodes, whose Fermi level sets it. Every value is for this cell's 7.2 × 10¹³ defects per cm², with no correction to a lone defect. Inside the oxide that density favours smaller charges, lowers a positive defect's levels and raises a negative one's. No value has vibrations or temperature."], "members": [{"member": "2.7 Å from the electrode's outer plane at interface 1, where Hf170 had five O and one Al", "note": "In r²SCAN and PBEsol the oxide's inner atoms hold a little charge at the Fermi level, in the tails of the electrode's states or in states of their own. With a free spin HSE06 makes a false magnet of this electrode (0.10 μB on its average atom), so its values here have no spin.", "HSE06": -0.84, "LAK": -0.6, "r²SCAN": -0.8, "PBEsol": -0.94}, {"member": "9.3 Å from the electrode's outer plane at interface 1, in the amorphous HfO₂, where Hf141 had seven O", "note": "Its charge state is −1 in LAK. In HSE06 and r²SCAN the bonding also changed over 5 Å from the defect (Hf111–O164, Hf150–O213 and O159–Hf228), which is particular to this model, and the bands' shifts include that dipole. Atoms there moved by up to 0.8 Å, so in another cell the energy could differ by half an eV or more. In r²SCAN the oxide's inner atoms hold a little charge at the Fermi level, in the tails of the electrode's states or in states of their own. With a free spin HSE06 makes a false magnet of this electrode (0.10 μB on its average atom), so its values here have no spin. In LAK and r²SCAN the spins of far atoms differ from the clean stack's, which adds noise to that energy.", "HSE06": 1.12, "LAK": 1.11, "r²SCAN": 1.0}], "agreement": {"margin": 0.05, "all methods": {"on_each_member's_sign": {"agree": 2, "disagree": 0}, "on_each_pair's_order": {"agree": 1, "disagree": 0}}, "LAK against HSE06": {"on_each_member's_sign": {"agree": 2, "disagree": 0}, "on_each_pair's_order": {"agree": 1, "disagree": 0}, "mean_difference": 0.115, "mean_absolute_difference_as_percent_of_the_mean_size": 12.8, "mean_absolute_difference_in_changes_between_members_as_percent_of_their_mean_size": 12.8}, "r²SCAN against HSE06": {"on_each_member's_sign": {"agree": 2, "disagree": 0}, "on_each_pair's_order": {"agree": 1, "disagree": 0}, "mean_difference": -0.04, "mean_absolute_difference_as_percent_of_the_mean_size": 8.2, "mean_absolute_difference_in_changes_between_members_as_percent_of_their_mean_size": 8.2}}}]}